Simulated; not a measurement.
{"formula": "CdZn3O4", "space_group": "Pmn2_1", "property": "surface energy and band edges", "of": {"face": "(0 1 0)", "termination": "CdZnO, with O at 0.18 Å beneath it as cut"}, "method": {"name": "r²SCAN on a slab, with HSE06 for the band edges that are marked so", "program": "dft", "known_error": "In our tests on ten faces, ionisation energies were on average 0.4 eV off in HSE06 and 0.8 in r²SCAN, and up to 1.1 and 1.7 too low (MgO), and seven faces' affinities 0.3 and 0.4 eV off on average, and up to 0.9 and 1.2; the surface energy is untested."}, "notes": ["The band edges are the crystal's own, and leave out the face's states in the gap.", "The cut breaks 5.6 Cd–O (2.19 Å) and 5.6 Zn–O (1.99 Å) bonds per nm², for the two new faces together.", "The slab is bare and stoichiometric. A learned potential (PET-OMat) chose its cut and starting positions, from which r²SCAN relaxed it, with its middle held. A reconstruction may have been missed.", "The remaining notes are on the crystal's structure and ground state.", "The gap of an oxide of Zn, Cd, In or tetravalent Sn in r²SCAN is often half the real one."], "caution": "The crystal's structure or ground state is in some doubt; see the notes after the results.", "structure": {"cell": {"a": 6.657, "b": 5.757, "c": 5.338}, "sites": [["Cd", "2a", 0, 0.1637, 0], ["Zn", "2a", 0, 0.8226, 0.4986], ["Zn", "4b", 0.2486, 0.3361, 0.5005], ["O", "2a", 0, 0.1585, 0.583], ["O", "2a", 0, 0.8025, 0.129], ["O", "4b", 0.2325, 0.6545, 0.6319]], "relaxed_in": "r²SCAN", "starting_structure": "a calculated one from the Alexandria database", "slab": {"atoms": 48, "thickness_A": 17.3, "surface_cell": {"a": 5.34, "b": 6.66, "gamma": 90.0}}}, "values": {"surface_energy_J_per_m2": 1.0, "ionisation_energy_eV": 5.75, "electron_affinity_eV": 4.97, "ionisation_energy_hse06_eV": 6.52, "electron_affinity_hse06_eV": 4.53, "gap_at_face_eV": 0.59, "filled_surface_states_above_valence_top_eV": 0.2, "tensile_surface_stress_averaged_over_directions_N_per_m": -0.9, "outer_atoms_move_out_from_slab_middle_A": {"Zn": -0.42, "Cd": -0.18, "O": -0.04}}, "ground_state": {"method": "r²SCAN", "program": "dft", "energy_above_hull_meV_per_atom": 25, "magnetic_order": "none"}, "notes_on_the_results": {"notes": ["Another cut of this face gives 1.09 J/m².", "The remaining notes are on the crystal's structure and ground state.", "Learned potentials relaxed some other structures of this formula and put them higher, and DFT didn't calculate them, so one may still be lower."]}, "run_times": {"this_property": ["The learned potential PET-OMat, first guess at the structure, which DFT may not use (16 atoms): 10 s on 4 vCPUs (AMD EPYC).", "The learned potential PET-OMat, screening and relaxations of candidate slabs, 3 runs (at most 128 atoms): from 99 s (1 face) to 6.8 min (13 faces) on 16 vCPUs (AMD EPYC), summing to 10 min.", "r²SCAN relaxation in a fixed cell, 8 runs (cell with vacuum): from 16 s (32 atoms, 20 k-points, 4 steps) to 45 s (80 atoms, 15 k-points, 5 steps) on 16 vCPUs (AMD EPYC), summing to 4.0 min.", "r²SCAN single point, 9 runs (cell with vacuum): from 17 s (32 atoms, 30 k-points) to 63 s (80 atoms, 24 k-points) on 16 vCPUs (AMD EPYC), summing to 4.8 min.", "r²SCAN single point, 7 runs: from 18 s (32 atoms, 9 k-points, cell with vacuum) to 35 s (48 atoms, 6 k-points, cell with vacuum) on 4 vCPUs (AMD EPYC), summing to 3.2 min.", "r²SCAN single point with band energies, 4 runs (cell with vacuum): from 49 s (48 atoms, 30 k-points, bands at 22 k-points) to 2.4 min (80 atoms, 24 k-points, bands at 22 k-points) on 16 vCPUs (AMD EPYC), summing to 5.2 min.", "r²SCAN single point with band energies, 2 runs (16 atoms, bands at 1 k-point): 15 s (90 k-points) and 16 s (108 k-points) on 4 vCPUs (AMD EPYC).", "HSE06 single point, 5 runs: from 28 s (16 atoms, 90 k-points) to 83 s (48 atoms, 6 k-points, cell with vacuum) on 16 vCPUs (AMD EPYC), summing to 4.3 min.", "Together these used 7.9 vCPU-hours.", "These runs were for 4 cuts of its faces together."]}}